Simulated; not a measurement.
{"material": "HfO2 with Gd on 6.25% of the cation sites and compensating vacancies on 1.56% of the O sites, as a (001) film at -1% biaxial strain", "series": ["Fluorite oxides with 2 Gd on cation sites and 1 anion vacancy, in a cell of 32 formula units, as a (001) film at -1% strain: the host changes", "HfO2 with 2 X on cation sites and 1 anion vacancy, in a cell of 32 formula units, as a (001) film at -1% strain: the element X changes", "HfO2 with 2 Gd on cation sites and 1 anion vacancy, in a cell of 32 formula units, as a (001) film: the strain changes"], "method": "Plane-wave PAW DFT in our DFT code, with static nuclei, in a neutral periodic cell of 32 formula units, Hf30Gd2O63. Structures were searched with the learned potential PET-MAD, which also proposed the steps, and relaxed on r²SCAN+rVV10's forces at the k-point (¼, ¼, ¼). Values in r²SCAN, PBEsol and LDA are each relaxed again in that functional, on its own lattice, and HSE06's are single points on the r²SCAN+rVV10 structures. Energies, gaps and charges are taken on four k-points that include Γ, after a search for lower electronic states, which also tries spin in the main method, and in the others if the gap is narrow. A gap is between the last filled and the first empty level there, a defect's included. The smooth cutoff is centred at 570 eV, or 510 eV in HSE06. The film is a bulk cell with no surfaces, whose plane is held at this strain from the same composition's stress-free polar phase (positive is tensile). It can stretch and shear out of that plane. The polar phase's long axis is a, its polar and spacer layers alternate along b, and its polar axis is c. Space groups are those of the pure oxides. Each phase was tested for a plateau by relaxing its atoms further, towards 0.001 eV/Å, and then its cell if they moved, and any fall of over 0.5 meV per formula unit was kept. The cations are in one fixed quasi-random arrangement. The 4f shell of Gd is held in the core. Coordinations are Hoppe's effective ones, with their weighted bond lengths. PET-MAD tried each compensating vacancy or guest anion on each site in turn, separately in each stress-free phase. The search for the tetragonal phase leans against forms in which Hf and Zr lose their eighth bond, and of two searches for a sevenfold phase, one that keeps it whole is preferred to one that half collapses. Each rival phase is clamped to the same plane, in the lowest of the orientations that fit it best. The polar phase has the film's named orientation, and is listed again in its own lowest one, which is the fair match for its rivals. Lattices are in the first one's axes. The orientations that are tried follow the pure phase's shape and symmetry, so with dopants or vacancies an untried one can lie lower. The other methods keep the main one's orientations, which needn't be their lowest, as the functionals differ in how far they favour a denser one. A phase that wasn't found may last in an orientation that fits less well. Two cells' levels are lined up by the mean electrostatic potential at their O atoms. There is no vibrational, surface or interface energy.", "known_errors": ["The checks against measurements give mean differences, for r²SCAN+rVV10 unless another method is named. Our marks were set beforehand. A value's is in brackets, and changes between compositions or stresses have to be within 50% of their size, with 80% going the right way.", "The polar phase's lattice constants, against measured ones of HfO2 with Ce, Y or Zr and of ZrO2: 0.6% off on 16 values (mark 1%). This met our marks.", "The HSE06 gap, against a film of Hf0.5Zr0.5O2: 6% too high on 1 value (mark 10%). This met our marks.", "The tetragonal phase's energy over the monoclinic's at 0 K, against the heats of that change in hot HfO2 and ZrO2: 28% too high on 2 values (mark 30%); the change is 98% off. This missed our marks.", "Whether the dopants with which one lab found a high remanent polarisation (Y, La, Sr, Ba, Nd, Sm and Er) favour polar over monoclinic HfO2, at 6.25%, more than those with a low one (Al, Ga, In, Mg, Co and Ni): 42 of 42 pairs go the right way. This met our marks. The order within either group wasn't tested.", "Which way HfO2's phases move with more Y, Sr, Ba, Mg or Ce, against experiment: 5 of 6 go the right way. This met our marks. The wrong one is Mg's.", "Other dopants weren't checked, nor the effects of vacancies or strain.", "VASP's r²SCAN+rVV10 differs by 6% on 23 energies (of 36 meV per formula unit on average).", "In undoped crystals, on 33 energies (of 47 meV per formula unit on average), the differences from the RPA are 6% for r²SCAN+rVV10, 33% for r²SCAN, 13% for PBEsol, 35% for LDA and 50% for HSE06.", "A doped cell's stress-free phases are searched twice, the second time harder. So a lower form may remain.", "Another quasi-random arrangement of the dopants changed 84 energies between phases by 24% on average, and 28 meV per formula unit at most."], "doubts": ["Some of these results are doubtful; see the notes after them."], "energy_over_the_polar_phase_meV_per_formula_unit": {"monoclinic (P2₁/c)": {"r²SCAN+rVV10": -15.3, "r²SCAN": -32.3, "PBEsol": -32.8, "LDA": -20.4, "HSE06": -38.2, "methods_agree_on_the_sign": "yes"}, "antipolar orthorhombic (Pbca)": {"r²SCAN+rVV10": -19.4, "r²SCAN": -17.1, "PBEsol": -15.1, "LDA": -14.4, "HSE06": -15.8, "methods_agree_on_the_sign": "yes"}, "tetragonal (P4₂/nmc)": {"r²SCAN+rVV10": 42.1, "r²SCAN": 42.8, "PBEsol": 37.0, "LDA": 30.7, "HSE06": 36.0, "methods_agree_on_the_sign": "yes"}, "best-oriented polar": {"r²SCAN+rVV10": 0.0, "r²SCAN": 0.0, "PBEsol": 0.0, "LDA": 0.0, "HSE06": 0.0, "methods_agree_on_the_sign": "too close to tell"}}, "lowest_of_these": {"r²SCAN+rVV10": "antipolar", "r²SCAN": "monoclinic", "PBEsol": "monoclinic", "LDA": "monoclinic", "HSE06": "monoclinic"}, "changes": {"from": "HfO2 with Gd on 6.25% of the cation sites and compensating vacancies on 1.56% of the O sites, as a (001) film at 0% biaxial strain", "the monoclinic (P2₁/c) phase's energy over that of the polar phase in the film's named orientation, in meV per formula unit": {"r²SCAN+rVV10": 4.8, "r²SCAN": 3.9, "PBEsol": 4.9, "LDA": 5.8, "HSE06": 4.2, "methods_agree_on_the_sign": "yes"}, "the antipolar orthorhombic (Pbca) phase's energy over that of the polar phase in the film's named orientation, in meV per formula unit": {"r²SCAN+rVV10": -3.9, "r²SCAN": -4.3, "PBEsol": -3.5, "LDA": -3.1, "HSE06": -4.2, "methods_agree_on_the_sign": "yes"}, "the tetragonal (P4₂/nmc) phase's energy over that of the polar phase in the film's named orientation, in meV per formula unit": {"r²SCAN+rVV10": 2.1, "r²SCAN": 3.5, "PBEsol": 0.9, "LDA": -3.3, "HSE06": 0.2, "methods_agree_on_the_sign": "no", "note": "In the other case the tetragonal cell has lost many of its eighth bonds."}, "the best-oriented polar phase's energy over that of the polar phase in the film's named orientation, in meV per formula unit": {"r²SCAN+rVV10": 0.0, "r²SCAN": 0.0, "PBEsol": 0.0, "LDA": 0.0, "HSE06": 0.0, "methods_agree_on_the_sign": "too close to tell"}, "the polar phase's gap, in eV": {"r²SCAN+rVV10": 0.0, "r²SCAN": 0.0, "PBEsol": -0.01, "LDA": -0.01, "HSE06": 0.0, "methods_agree_on_the_sign": "too close to tell"}, "the polar phase's last filled and first empty levels, in eV": {"HSE06": [0.03, 0.02]}}, "phases": {"polar orthorhombic (Pca2₁)": {"search": "PET-MAD relaxed 17 starts, of which 17 kept this phase, and r²SCAN+rVV10 refined 1.", "r²SCAN+rVV10": {"a_b_c_A": [5.198, 4.986, 5.11], "angles_deg": [89.7, 90.0, 90.0], "volume_per_cation_site_A3": 33.11, "by_element": {"Gd": {"coordination": 6.4, "bond_A": 2.282, "bader_charge_e": 2.19}, "Hf": {"coordination": 6.7, "bond_A": 2.122, "bader_charge_e": 2.72}, "O": {"coordination": 3.4, "bond_A": 2.126, "bader_charge_e": -1.37}}, "mean_anion_shifts_from_fluorite_A": {"tetragonal_along_a": 0.337, "polar_along_c": 0.28, "antipolar_along_c": 0.28}, "mean_stress_in_the_plane_GPa": -4.8, "rms_shift_from_the_pure_phase_A": 0.1}, "r²SCAN": {"a_b_c_A": [5.214, 4.999, 5.125], "angles_deg": [89.7, 89.9, 90.0]}, "PBEsol": {"a_b_c_A": [5.194, 4.986, 5.109], "angles_deg": [89.7, 89.9, 90.0]}, "LDA": {"a_b_c_A": [5.147, 4.946, 5.065], "angles_deg": [89.7, 89.9, 90.0]}, "gap_eV": {"r²SCAN+rVV10": 3.8, "r²SCAN": 3.88, "PBEsol": 3.39, "LDA": 3.35, "HSE06": 4.91}, "lowest_sites_found": [{"what": "anion vacancy", "bonded_sites": ["Gd", "Hf", "Hf"], "nearest_dopant_A": 2.0}]}, "monoclinic (P2₁/c)": {"search": "PET-MAD relaxed 20 starts, of which 20 kept this phase, and r²SCAN+rVV10 refined 4.", "r²SCAN+rVV10": {"a_b_c_A": [5.198, 4.986, 5.326], "angles_deg": [98.2, 90.1, 90.0], "volume_per_cation_site_A3": 34.16, "by_element": {"Gd": {"coordination": 6.7, "bond_A": 2.277, "bader_charge_e": 2.19}, "Hf": {"coordination": 6.6, "bond_A": 2.113, "bader_charge_e": 2.71}, "O": {"coordination": 3.4, "bond_A": 2.119, "bader_charge_e": -1.36}}, "mean_stress_in_the_plane_GPa": -5.6}, "r²SCAN": {"a_b_c_A": [5.214, 4.999, 5.354], "angles_deg": [98.3, 90.1, 90.0]}, "PBEsol": {"a_b_c_A": [5.194, 4.986, 5.336], "angles_deg": [98.5, 90.1, 90.0]}, "LDA": {"a_b_c_A": [5.147, 4.946, 5.284], "angles_deg": [98.5, 90.1, 90.0]}, "gap_eV": {"r²SCAN+rVV10": 4.3, "r²SCAN": 4.39, "PBEsol": 3.85, "LDA": 3.77, "HSE06": 5.45}, "last_filled_and_first_empty_levels'_shifts_from_the_polar_phase_eV": {"HSE06": [-0.07, 0.47]}, "lowest_sites_found": [{"what": "anion vacancy", "bonded_sites": ["Hf", "Hf", "Hf"], "nearest_dopant_A": 3.5}]}, "antipolar orthorhombic (Pbca)": {"search": "PET-MAD relaxed 19 starts, of which 19 kept this phase, and r²SCAN+rVV10 refined 3.", "r²SCAN+rVV10": {"a_b_c_A": [5.198, 4.986, 5.105], "angles_deg": [89.6, 90.4, 90.0], "volume_per_cation_site_A3": 33.08, "by_element": {"Gd": {"coordination": 6.9, "bond_A": 2.308, "bader_charge_e": 2.21}, "Hf": {"coordination": 6.7, "bond_A": 2.121, "bader_charge_e": 2.72}, "O": {"coordination": 3.4, "bond_A": 2.126, "bader_charge_e": -1.37}}, "mean_stress_in_the_plane_GPa": -3.8}, "r²SCAN": {"a_b_c_A": [5.214, 4.999, 5.119], "angles_deg": [89.6, 90.4, 90.0]}, "PBEsol": {"a_b_c_A": [5.194, 4.986, 5.103], "angles_deg": [89.6, 90.4, 90.0]}, "LDA": {"a_b_c_A": [5.147, 4.946, 5.06], "angles_deg": [89.6, 90.4, 90.0]}, "gap_eV": {"r²SCAN+rVV10": 4.49, "r²SCAN": 4.55, "PBEsol": 3.98, "LDA": 3.95, "HSE06": 5.6}, "last_filled_and_first_empty_levels'_shifts_from_the_polar_phase_eV": {"HSE06": [-0.13, 0.57]}, "lowest_sites_found": [{"what": "anion vacancy", "bonded_sites": ["Hf", "Hf", "Hf", "Hf"], "nearest_dopant_A": 4.0}]}, "tetragonal (P4₂/nmc)": {"search": "PET-MAD relaxed 18 starts, of which 18 kept this phase, and r²SCAN+rVV10 refined 2.", "r²SCAN+rVV10": {"a_b_c_A": [5.198, 4.986, 5.114], "angles_deg": [91.3, 89.3, 90.0], "volume_per_cation_site_A3": 33.13, "by_element": {"Gd": {"coordination": 7.6, "bond_A": 2.336, "bader_charge_e": 2.22}, "Hf": {"coordination": 6.6, "bond_A": 2.127, "bader_charge_e": 2.73}, "O": {"coordination": 3.4, "bond_A": 2.137, "bader_charge_e": -1.37}}, "mean_stress_in_the_plane_GPa": -3.6, "rms_shift_from_the_pure_phase_A": 0.26, "share_of_Hf_and_Zr_with_eight_bonds_of_those_that_vacancies_allow": 0.42}, "r²SCAN": {"a_b_c_A": [5.214, 4.999, 5.132], "angles_deg": [91.6, 88.5, 90.0]}, "PBEsol": {"a_b_c_A": [5.194, 4.986, 5.111], "angles_deg": [91.3, 89.2, 90.0]}, "LDA": {"a_b_c_A": [5.147, 4.946, 5.066], "angles_deg": [91.2, 89.2, 90.0]}, "gap_eV": {"r²SCAN+rVV10": 4.97, "r²SCAN": 4.9, "PBEsol": 4.39, "LDA": 4.35, "HSE06": 6.15}, "last_filled_and_first_empty_levels'_shifts_from_the_polar_phase_eV": {"HSE06": [-0.07, 1.18]}, "lowest_sites_found": [{"what": "anion vacancy", "bonded_sites": ["Hf", "Hf", "Hf", "Hf"], "nearest_dopant_A": 4.1}]}, "non-polar orthorhombic (Pbcn)": {"search": "PET-MAD relaxed 19 starts, of which 17 kept this phase, and r²SCAN+rVV10 refined 1.", "not_found": "In r²SCAN+rVV10 it relaxed to a structure nearer to the monoclinic phase. It ended 0.16 Å rms from the pure monoclinic phase, with 0 atoms over 0.7 Å from its sites, and 26% of the way to the tetragonal phase. That end lies at +10.7 meV per formula unit from the polar phase."}, "best-oriented polar": {"search": "PET-MAD relaxed 20 starts, of which 20 kept this phase, and r²SCAN+rVV10 refined 3.", "r²SCAN+rVV10": {"a_b_c_A": [5.198, 4.986, 5.11], "angles_deg": [89.7, 90.0, 90.0], "volume_per_cation_site_A3": 33.11, "by_element": {"Gd": {"coordination": 6.4, "bond_A": 2.282, "bader_charge_e": 2.19}, "Hf": {"coordination": 6.7, "bond_A": 2.122, "bader_charge_e": 2.72}, "O": {"coordination": 3.4, "bond_A": 2.126, "bader_charge_e": -1.37}}, "mean_stress_in_the_plane_GPa": -4.8}, "r²SCAN": {"a_b_c_A": [5.214, 4.999, 5.125], "angles_deg": [89.7, 89.9, 90.0]}, "PBEsol": {"a_b_c_A": [5.194, 4.986, 5.109], "angles_deg": [89.7, 89.9, 90.0]}, "LDA": {"a_b_c_A": [5.147, 4.946, 5.065], "angles_deg": [89.7, 89.9, 90.0]}, "gap_eV": {"r²SCAN+rVV10": 3.8, "r²SCAN": 3.88, "PBEsol": 3.39, "LDA": 3.35, "HSE06": 4.91}, "last_filled_and_first_empty_levels'_shifts_from_the_polar_phase_eV": {"HSE06": [0.0, 0.0]}}}, "r²SCAN+rVV10_structure_of_the_polar_phase": {"cell_A": [[10.397, 0.0, 0.0], [0.0, 9.972, 0.0], [0.008, 0.056, 10.22]], "fractional_positions": {"Gd": "0.0110 0.0036 0.0039; 0.2384 0.5062 0.2553", "Hf": "0.0160 0.0097 0.4988; 0.9807 0.2447 0.2516; 0.9805 0.2416 0.7506; 0.0154 0.5105 0.0004; 0.0153 0.5107 0.5031; 0.9848 0.7406 0.2503; 0.9818 0.7383 0.7480; 0.2353 0.0150 0.2545; 0.2317 0.0058 0.7458; 0.2608 0.2318 0.9820; 0.2650 0.2396 0.5041; 0.2328 0.5096 0.7498; 0.2667 0.7415 0.9977; 0.2661 0.7444 0.5016; 0.5165 0.0084 0.0027; 0.5178 0.0069 0.5033; 0.5016 0.2358 0.2586; 0.4850 0.2407 0.7517; 0.5142 0.5110 0.9958; 0.5136 0.5131 0.4966; 0.4836 0.7455 0.2483; 0.4831 0.7410 0.7494; 0.7396 0.0079 0.2502; 0.7335 0.0085 0.7515; 0.7653 0.2438 0.0005; 0.7681 0.2422 0.5025; 0.7312 0.5132 0.2494; 0.7310 0.5092 0.7472; 0.7669 0.7373 0.9954; 0.7665 0.7421 0.4996", "O": "0.1429 0.1588 0.1299; 0.1188 0.1524 0.3761; 0.1291 0.1461 0.6232; 0.1231 0.1508 0.8660; 0.0604 0.4100 0.1788; 0.1782 0.4099 0.4515; 0.0620 0.4148 0.6905; 0.1892 0.4144 0.9436; 0.1258 0.6585 0.1209; 0.1172 0.6492 0.3784; 0.1321 0.6463 0.6251; 0.1180 0.6425 0.8723; 0.0695 0.9168 0.2063; 0.1894 0.9195 0.4390; 0.0646 0.9098 0.6795; 0.1914 0.9064 0.9205; 0.3838 0.1384 0.1268; 0.3736 0.1090 0.3760; 0.3836 0.1064 0.6248; 0.3696 0.0977 0.8731; 0.4166 0.3540 0.4056; 0.3142 0.3362 0.6850; 0.4294 0.3405 0.9304; 0.3863 0.6123 0.1207; 0.3738 0.6187 0.3804; 0.3801 0.6026 0.6258; 0.3678 0.6052 0.8729; 0.3212 0.8530 0.1724; 0.4338 0.8462 0.4278; 0.3187 0.8391 0.6785; 0.4396 0.8380 0.9301; 0.6362 0.1448 0.1278; 0.6229 0.1439 0.3805; 0.6332 0.1466 0.6283; 0.6138 0.1456 0.8790; 0.5491 0.4115 0.1764; 0.6739 0.4059 0.4247; 0.5632 0.4091 0.6745; 0.6796 0.4101 0.9270; 0.6315 0.6462 0.1241; 0.6180 0.6481 0.3737; 0.6290 0.6456 0.6221; 0.6188 0.6464 0.8719; 0.5673 0.9167 0.1840; 0.6851 0.9107 0.4304; 0.5658 0.9110 0.6810; 0.6837 0.9130 0.9338; 0.8775 0.1155 0.1334; 0.8685 0.1049 0.3789; 0.8819 0.1040 0.6254; 0.8592 0.1128 0.8712; 0.8083 0.3445 0.1820; 0.9298 0.3428 0.4311; 0.8147 0.3411 0.6786; 0.9355 0.3376 0.9340; 0.8792 0.6049 0.1236; 0.8657 0.6047 0.3730; 0.8788 0.6041 0.6237; 0.8660 0.5950 0.8723; 0.8220 0.8443 0.1722; 0.9340 0.8381 0.4332; 0.8132 0.8387 0.6795; 0.9286 0.8253 0.9205"}}, "notes_on_the_results": {"doubts": ["The cell that is listed as tetragonal is so only on average. It has distorted with the cell's own period, and only 42% of the Hf and Zr that could have eight bonds keep them. An undistorted tetragonal phase would lie higher."]}, "run_times": ["one phase's search with PET-MAD, and its r²SCAN+rVV10 relaxations in our DFT code, 5 runs (95 atoms): 980 to 1,539 s each on 4 vCPUs (AMD EPYC).", "one phase's search with PET-MAD, and its r²SCAN+rVV10 relaxations in our DFT code, 5 runs (95 atoms): 1,012 to 1,769 s each on 8 vCPUs (AMD EPYC).", "tighter r²SCAN+rVV10 relaxations of the phases in our DFT code, 6 runs (95 atoms): 72 to 369 s each on 8 vCPUs (AMD EPYC, AMD EPYC 9755).", "one phase's r²SCAN+rVV10 relaxations in our DFT code as a clamped film, with starts and steps from PET-MAD, 6 runs (95 atoms): 352 to 736 s each on 8 vCPUs (AMD EPYC 9755, Intel Xeon).", "r²SCAN+rVV10 single points in our DFT code, with a search for lower electronic states and Bader charges (95 atoms): 2,175 s on 8 vCPUs (AMD EPYC 9755).", "the phases, bands and saddle relaxed again in r²SCAN, in our DFT code, with steps from PET-MAD (95 atoms): 3,169 s on 8 vCPUs (AMD EPYC 9755).", "tighter r²SCAN relaxations of the phases in our DFT code (95 atoms): 314 s on 8 vCPUs (AMD EPYC 9755).", "r²SCAN single points in our DFT code, with a search for lower electronic states (95 atoms): 1,107 s on 8 vCPUs (AMD EPYC 9755).", "the phases, bands and saddle relaxed again in PBEsol, in our DFT code, with steps from PET-MAD (95 atoms): 2,426 s on 8 vCPUs (AMD EPYC 9755).", "tighter PBEsol relaxations of the phases in our DFT code (95 atoms): 278 s on 8 vCPUs (AMD EPYC 9755).", "PBEsol single points in our DFT code, with a search for lower electronic states (95 atoms): 640 s on 8 vCPUs (AMD EPYC 9755).", "the phases, bands and saddle relaxed again in LDA, in our DFT code, with steps from PET-MAD (95 atoms): 2,077 s on 8 vCPUs (AMD EPYC 9755).", "tighter LDA relaxations of the phases in our DFT code (95 atoms): 224 s on 8 vCPUs (AMD EPYC 9755).", "LDA single points in our DFT code, with a search for lower electronic states (95 atoms): 612 s on 8 vCPUs (AMD EPYC 9755).", "HSE06 single points in our DFT code, with a search for lower electronic states (95 atoms): 83 s on one H100."]}